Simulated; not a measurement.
{"formula": "Dy4GaSbS9", "space_group": "Aea2", "property": "electric field gradients and quadrupole couplings", "method": {"name": "r²SCAN", "program": "our DFT code", "known_error": "In our tests on 74 crystals, 83 quadrupole couplings of various elements lay typically 10% from the measured ones, and within 25% four times in five, though small ones can be far off."}, "notes": ["The gradients are for atoms at rest. Vzz is the tensor's principal value of largest size. A coupling is the size of eQVzz/h, for the isotope's tabulated quadrupole moment Q (Stone, IAEA, INDC(NDS)-0833, 2021). A site's number counts its element's sites in the structure's order.", "Spin–orbit coupling is left out, which can move the gradients at and beside Sb. In our tests it moved some heavy elements' by next to nothing, and Bi's in Bi₂Se₃ by over half.", "Any hyperfine field from the 4f moments of Dy is left out.", "The remaining notes are on the crystal's structure and ground state.", "Dy is calculated as trivalent, with its 4f electrons held in the core, so their moment and levels are left out. Its PAW file is pslibrary's, regenerated with an added f projector that was set by agreement with VASP.", "The gap in r²SCAN is usually too narrow, but the 4f levels that are left out, above all Pr's and Tb's, can really lie inside a wide gap, and make the real one narrower still.", "The ground state's values with spin–orbit coupling are our DFT code's without it, plus the changes that VASP finds in r²SCAN, since our DFT code can't add it with our PAW files that hold 4f electrons in the core."], "caution": "Some of these results are doubtful; see the notes after them.", "values": {"sites": {"Dy1": {"Vzz_1e21_V_per_m2": null}, "Dy2": {"Vzz_1e21_V_per_m2": null}, "Dy3": {"Vzz_1e21_V_per_m2": null}, "Dy4": {"Vzz_1e21_V_per_m2": null}, "Ga": {"Vzz_1e21_V_per_m2": -1.89, "asymmetry": 0.53, "isotope": "69Ga", "quadrupole_coupling_size_MHz": 7.82, "highest_NQR_line_MHz": 4.09}, "Sb": {"Vzz_1e21_V_per_m2": -25.5, "asymmetry": 0.65, "Vzz_axis": "at 41° to its shortest bond (to S)", "isotope": "121Sb", "quadrupole_coupling_size_MHz": 335, "highest_NQR_line_MHz": 94.0}, "S1": {"Vzz_1e21_V_per_m2": -3.87, "asymmetry": 1.0, "isotope": "33S", "quadrupole_coupling_size_MHz": 6.5, "highest_NQR_line_MHz": 3.75}, "S2": {"Vzz_1e21_V_per_m2": -8.04, "asymmetry": 0.97, "isotope": "33S", "quadrupole_coupling_size_MHz": 13.5, "highest_NQR_line_MHz": 7.73}, "S3": {"Vzz_1e21_V_per_m2": 8.97, "asymmetry": 0.39, "isotope": "33S", "quadrupole_coupling_size_MHz": 15.1, "highest_NQR_line_MHz": 7.72}, "S4": {"Vzz_1e21_V_per_m2": 2.16, "asymmetry": 0.85, "isotope": "33S", "quadrupole_coupling_size_MHz": 3.63, "highest_NQR_line_MHz": 2.02}, "S5": {"Vzz_1e21_V_per_m2": -11.0, "asymmetry": 0.94, "isotope": "33S", "quadrupole_coupling_size_MHz": 18.5, "highest_NQR_line_MHz": 10.5}, "S6": {"Vzz_1e21_V_per_m2": 12.1, "asymmetry": 0.14, "isotope": "33S", "quadrupole_coupling_size_MHz": 20.3, "highest_NQR_line_MHz": 10.2}, "S7": {"Vzz_1e21_V_per_m2": 8.62, "asymmetry": 0.07, "isotope": "33S", "quadrupole_coupling_size_MHz": 14.5, "highest_NQR_line_MHz": 7.24}, "S8": {"Vzz_1e21_V_per_m2": 5.69, "asymmetry": 0.68, "isotope": "33S", "quadrupole_coupling_size_MHz": 9.55, "highest_NQR_line_MHz": 5.13}, "S9": {"Vzz_1e21_V_per_m2": -1.52, "asymmetry": 0.66, "isotope": "33S", "quadrupole_coupling_size_MHz": 2.56, "highest_NQR_line_MHz": 1.37}, "S10": {"Vzz_1e21_V_per_m2": 1.28, "asymmetry": 0.92, "isotope": "33S", "quadrupole_coupling_size_MHz": 2.15, "highest_NQR_line_MHz": 1.22}}}, "structure": {"cell": {"a": 13.488, "b": 13.842, "c": 14.099}, "sites": [["Dy", "8b", 0.0995, 0.1716, 0], ["Dy", "8b", 0.1039, 0.1093, 0.4534], ["Dy", "8b", 0.1865, 0.1659, 0.719], ["Dy", "8b", 0.1883, 0.3902, 0.4919], ["Ga", "8b", 0.0903, 0.3947, 0.2272], ["Sb", "8b", 0.1141, 0.4204, 0.7634], ["S", "4a", 0, 0, 0.0081], ["S", "4a", 0, 0, 0.6341], ["S", "8b", 0.014, 0.1928, 0.8197], ["S", "8b", 0.0695, 0.254, 0.575], ["S", "8b", 0.0819, 0.0945, 0.257], ["S", "8b", 0.0996, 0.4093, 0.9366], ["S", "8b", 0.1886, 0.3005, 0.1322], ["S", "8b", 0.1968, 0.4866, 0.316], ["S", "8b", 0.2442, 0.2321, 0.3873], ["S", "8b", 0.2464, 0.0578, 0.0713]], "relaxed_in": "r²SCAN", "starting_structure": "a measured one from the Crystallography Open Database"}, "ground_state": {"method": "r²SCAN", "program": "our DFT code", "energy_above_hull_meV_per_atom": 0, "magnetic_order_without_4f_moments": "none"}, "notes_on_the_results": {"notes": ["In 10²¹ V/m², Vzz comes out as −12.8 (asymmetry 0.20) at Dy1, −13.1 (asymmetry 0.11) at Dy2, −15.0 (asymmetry 0.11) at Dy3 and −12.9 (asymmetry 0.52) at Dy4. That isn't given as a value, since the 4f electrons are frozen as a round shell, which leaves out their own gradient.", "By Löwdin's projections, Sb's p orbital along the axis of Vzz holds 0.96 electrons, and the two across it 0.73 each on average. These counts move charge from anions to cations, so they compare only between sites with like neighbours, and to about 0.03 electron. In our tests such counts followed large changes of a gradient, but not always those of about 10%.", "Where the asymmetry is near 1, Vzz's sign and axis say little."]}, "run_times": {"this_property": ["Our DFT code, r²SCAN single point with electric field gradients (60 atoms, 32 k-points): 99 s on 16 vCPUs (Intel Xeon).", "Our DFT code, r²SCAN single point (60 atoms, 32 k-points): 81 s on 16 vCPUs (AMD EPYC).", "Together these used 48 vCPU-minutes."]}}